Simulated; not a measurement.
{"formula": "CeMgI6", "space_group": "P-31m", "property": "refractive index and optical absorption", "method": {"name": "r²SCAN+rVV10 by independent particles, moved to HSE06's gap, without excitons, local fields, phonons or spin–orbit coupling", "program": "dft", "known_error": "In our tests on 54 crystals with direct gaps over 1.2 eV, it missed the refractive index measured below the gap by 3% on average, while Abbe numbers were about a quarter too high, and absorption near the edge was often only half the measured."}, "notes": ["The onsets share the error of HSE06's gap. In our three tests on gaps that end in an empty f level, HSE06 without spin–orbit coupling lay 0 to 1.1 eV above the measured optical gap.", "Coordinates of k are in the reciprocal axes of the conventional cell.", "The remaining notes are on the crystal's structure and ground state.", "r²SCAN leaves the 4f electron of trivalent Ce at the Fermi level, which can make an insulator a metal. A partly filled 4f shell has several states in r²SCAN, and a calculation can end in one that is up to 0.1 eV per atom above the lowest."], "caution": "Some of these results are doubtful; see the notes after them.", "structure": {"cell": {"a": 7.258, "c": 7.221}, "sites": [["Ce", "1a", 0, 0, 0], ["Mg", "1b", 0, 0, 0.5], ["I", "6k", 0.3257, 0, 0.2602]], "relaxed_in": "r²SCAN+rVV10", "starting_structure": "a calculated one from the Alexandria database"}, "values": {"refractive_index_at_long_wavelengths": 2.24, "electronic_permittivity": 5.01, "refractive_index_at_589_nm": 2.57, "refractive_index_at_589_nm_by_polarisation": {"across c": 2.66, "along c": 2.38}, "birefringence_at_long_wavelengths": 0.109, "birefringence_at_589_nm": 0.278, "abbe_number": null, "onset_of_direct_absorption_at_1_per_μm_eV": 1.79, "onset_above_band_gap_eV": 0.22, "onset_of_direct_absorption_at_10_per_μm_eV": 2.09, "direct_absorption_at_589_nm_per_μm": 10, "efficiency_of_an_ideal_solar_cell_0.5_μm_thick_by_direct_absorption_percent": 23.3}, "ground_state": {"method": "r²SCAN+rVV10", "program": "dft", "energy_above_hull_meV_per_atom": 69, "magnetic_order": "none"}, "notes_on_the_results": {"notes": ["Every transition is moved up by 0.91 eV, which makes the least direct gap 1.60 eV, as in HSE06. The band gap in HSE06 is 1.57 eV, and without phonons nothing is absorbed between the two.", "The transition across r²SCAN+rVV10's least direct gap, at a point near k = (0.67, −0.33, 0.01), is forbidden or nearly so: its Kane energy 2|p|²/m is under 0.01 eV. No transition at that point up to 3.0 eV higher has a mean Kane energy of 1 eV.", "The polarisations' onsets lie close together: their spread, from where one reaches 1 per μm to where all do, is 0.07 eV.", "Up to 9 eV, the mean ε₂, smoothed by 0.1 eV, has peaks of 3.4 at 2.7 eV, 4.9 at 5.4 eV and 7.2 at 8.0 eV.", "Light of 589 nm lies above the direct gap, so the index there is the real part of a complex one, which we haven't tested and which can change fast with the wavelength. The mean index doesn't rise from 656 nm to 486, where it is 2.68 and 2.41, so it has no Abbe number.", "Sunlight (AM1.5G) offers 26.6 mA/cm² above the band gap of 1.57 eV, of which a film 500 nm thick on a mirror, with no reflection at its front, absorbs 20.0. With only the radiative loss of a perfect absorber with that gap, a film's efficiency would be 23.3%. That is as uncertain as the absorption near the edge.", "The shift exceeds the gap that it corrects, so the strength of the absorption near the edge is uncertain. Local fields would lower the index and the absorption most for light polarised perpendicular to its chains. If p, d or f levels of I form a band edge, spin–orbit coupling mixes them, which can brighten a weak or forbidden transition, though not one that parity forbids. r²SCAN+rVV10 misplaces the f levels of Ce, so the transitions from or to them are unreliable.", "Spin–orbit coupling, which is left out, narrows the least direct gap by 0.19 eV, and may move the onsets by as much.", "The remaining notes are on the crystal's structure and ground state.", "The crystal's relaxation began in space group C2/m with 8 atoms in the primitive cell, and ended within 0.03 Å of the higher symmetry of space group P-31m.", "At its size, the gap in r²SCAN+rVV10 is typically 20 to 40% too narrow, by our tests, and can be under half the real one.", "Its Ce comes out tetravalent, with no moment, which is doubtful in a compound without N, O, F or Cl: in our tests Ce was trivalent in all 30 such compounds that had a gap and a measured structure, though most of their formulas ask for that. So the real crystal, if it exists, may have moments on Ce, and then a narrower gap or none, whatever the method's usual error."]}, "run_times": {"this_property": ["HSE06 single point with band energies (8 atoms, 45 k-points, bands at 8 k-points): 4.3 min on 16 vCPUs (Intel Xeon).", "r²SCAN+rVV10 single point with independent-particle optics (8 atoms, 108 k-points, 129 bands, k·p interpolation between the k-points): 3.6 min on 4 vCPUs (Intel Xeon).", "r²SCAN+rVV10 single point with independent-particle optics (8 atoms, 108 k-points, 1 k-point for the optics, 27 empty bands): 2.2 min on 4 vCPUs (Intel Xeon).", "Together these used 92 vCPU-minutes."]}}